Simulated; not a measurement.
{"material": "amorphous B₆₂Ti₁₇Si₁₅Al₆ oxide", "family": "silicate glasses and oxynitrides", "design": {"base": "B", "second": "Al", "second_percent": 6, "third": "Si", "third_percent": 15, "fourth": "Ti", "fourth_percent": 17, "nitrogen": 0}, "nominal_atomic_percent": {"Al": 2.26, "B": 23.31, "O": 62.41, "Si": 5.64, "Ti": 6.39}, "method": "One cell of this glass, which learned potentials quenched from the melt and DFT then relaxed. One cell's values scatter about the glass's. Springs kept the hot anions from pairing. So fast a quench leaves more disorder than a real glass has, and the composition may really crystallise or unmix. VASP then calculated the cells in r²SCAN+rVV10 at one k-point, without spin. A cell counts as relaxed if no force is over 0.15 eV/Å. A learned potential proposes how the ions follow a strain or a field, and directions in which it slides are pinned. That can leave one cell's modulus a fifth too high. The moduli are Voigt's averages, an upper bound. Neighbours are counted within 1.32 times the cation's usual distance to its three nearest anions, and their means are over the cations. The mean bond length averages each kind of bond's median. The formation energy is from the elements' crystals and molecules, whose runs had their own cutoff and k-meshes, with no correction. The electrons' responses are plain r²SCAN's. The spectrum is of independent electrons on a finer mesh, with the empty bands raised by HSE06's shift. Tauc's line is fitted where α is 30,000 to 200,000 per cm, and no gap is given where it ends well below the cells' lowest transitions. The index is at 633 nm, from ε∞ in a finite field, with that spectrum's dispersion.", "check_against_measurements": {"summary": "Against measurements on dense films and bulk glasses of oxides and oxynitrides, this method's mean error, and its root-mean-square error in a change, were: density 1% low and 5% (45 cases); Young's modulus 18% low and 21% (29 cases); index 1% high and 3% (34 cases); dielectric constant κ 3% low and 37% (76 cases); Tauc gap 13% low and 23% (31 cases, and 1 with no value). Over amorphous materials of all sorts, they were 1% high and 2% for 50 bond lengths, and 1% high and 13% for 53 coordination numbers. No formation energy or thermal conductivity was compared.", "properties": {"density": {"bar": "met", "least_change_taken_as_resolved": "12%"}, "Young's modulus": {"bar": "missed, with an error in a change of 21% (23% among films), against a bar of 11% and 64% for predicting no change", "least_change_taken_as_resolved": "26%"}, "refractive index": {"bar": "missed, with an error in a change of 4.1% among films, against a bar of 3.5% and 19% for predicting no change", "least_change_taken_as_resolved": "7%"}, "dielectric constant κ": {"bar": "missed, with an error in a change of 37% (45% among films), against a bar of 15% and 90% for predicting no change", "least_change_taken_as_resolved": "57%"}, "Tauc gap": {"bar": "missed, with an error in a change of 23%, against a bar of 9% and 39% for predicting no change", "least_change_taken_as_resolved": "26%"}, "mean bond length": {"bar": "missed, with an error in a change of 2.7% among films, against a bar of 2% and 22% for predicting no change", "least_change_taken_as_resolved": "4%"}, "mean coordination number": {"bar": "missed, with an error in a change of 13% (15% among films), against a bar of 10% and 69% for predicting no change", "least_change_taken_as_resolved": "17%"}}}, "atoms_in_the_cell": {"Al": 2, "B": 24, "O": 63, "Si": 6, "Ti": 6}, "density_g_per_cm3": 2.197, "youngs_modulus_gpa": 34.022, "mean_coordination": 3.474, "mean_bond_length_angstrom": 1.532, "formation_energy_ev_per_atom": -2.75, "bulk_modulus_gpa": 24.635, "shear_modulus_gpa": 13.396, "hse06_gap_between_levels_at_gamma_ev": 4.226, "failures": ["It gave no response to a field. Its Born charges missed their sum rule by over 0.1 e an atom, as a stalled run's can, and it is left out."], "structure_from_the_learned_potential": {"cubic_cell_side_angstrom": 10.857, "positions_angstrom": {"Al": [[8.369, 6.954, 1.931], [4.109, 3.45, 3.061]], "B": [[4.639, 9.198, 4.09], [2.39, 7.891, 8.055], [7.12, 9.566, 1.105], [1.586, 4.719, 2.34], [9.171, 2.355, 0.225], [2.931, 1.433, 4.289], [9.182, 1.125, 8.153], [3.654, 2.849, 0.262], [7.287, 0.59, 4.448], [7.284, 0.834, 10.593], [9.548, 3.006, 5.055], [2.206, 1.132, 10.38], [0.739, 8.154, 0.575], [0.074, 9.165, 5.879], [5.185, 3.553, 7.724], [6.84, 4.592, 2.608], [8.122, 2.557, 3.333], [0.71, 6.749, 9.351], [8.22, 4.92, 5.635], [5.009, 10.837, 5.804], [6.187, 8.616, 8.172], [1.334, 0.353, 5.936], [4.667, 9.165, 1.699], [2.696, 1.246, 1.867]], "O": [[3.152, 8.356, 9.076], [6.344, 0.309, 5.467], [2.939, 5.135, 8.875], [5.851, 7.548, 7.411], [5.744, 8.754, 9.452], [4.008, 8.719, 0.598], [1.441, 3.253, 7.814], [8.382, 10.652, 4.571], [4.003, 2.223, 4.273], [9.926, 9.55, 6.708], [7.923, 3.691, 2.645], [6.97, 9.63, 7.667], [0.086, 9.207, 0.028], [3.973, 3.54, 7.092], [9.407, 7.315, 3.393], [8.223, 0.867, 7.191], [1.109, 7.067, 10.666], [1.298, 0.68, 9.515], [7.116, 5.896, 2.431], [7.716, 10.628, 0.461], [2.357, 0.938, 3.114], [4.211, 10.228, 4.901], [9.572, 6.266, 0.895], [4.399, 6.166, 5.461], [5.472, 4.485, 8.698], [1.144, 9.905, 5.522], [3.099, 2.139, 10.1], [10.73, 3.053, 5.714], [1.024, 8.138, 1.909], [6.101, 2.591, 7.466], [3.616, 2.303, 1.572], [2.887, 7.824, 6.795], [4.02, 9.071, 2.885], [2.278, 1.174, 5.451], [2.237, 7.176, 4.341], [2.138, 0.61, 0.81], [9.331, 5.741, 5.559], [10.848, 5.625, 9.24], [7.779, 8.442, 1.32], [0.535, 0.852, 6.905], [7.139, 1.613, 3.579], [5.602, 4.14, 2.796], [4.715, 0.21, 7.098], [6.31, 0.748, 9.614], [10.057, 1.366, 0.624], [4.687, 6.497, 10.284], [4.246, 4.036, 0.119], [9.397, 2.359, 3.874], [5.858, 9.815, 1.624], [9.416, 0.148, 9.067], [8.003, 8.054, 5.639], [9.581, 3.619, 0.071], [2.686, 4.4, 3.015], [10.748, 7.919, 5.277], [1.288, 4.38, 1.051], [2.108, 5.323, 6.345], [6.984, 5.451, 5.659], [5.634, 8.383, 4.509], [1.093, 7.492, 8.269], [0.616, 5.501, 3.002], [8.401, 3.578, 5.589], [9.831, 2.333, 8.169], [7.874, 2.056, 10.741]], "Si": [[0.245, 2.434, 7.158], [9.239, 7.245, 5.002], [4.341, 5.057, 9.703], [4.399, 8.067, 10.046], [2.866, 6.609, 5.7], [2.602, 4.31, 7.499]], "Ti": [[0.694, 7.209, 3.398], [5.979, 6.983, 5.675], [6.32, 0.847, 7.817], [8.226, 9.893, 6.251], [10.618, 5.074, 0.165], [10.645, 0.054, 10.387]]}}, "structure_relaxed_by_dft": {"cubic_cell_side_angstrom": 11.033, "positions_angstrom": {"Al": [[8.548, 7.05, 2.022], [4.145, 3.595, 3.067]], "B": [[4.754, 9.342, 4.136], [2.426, 7.97, 8.272], [7.327, 9.624, 1.095], [1.595, 4.864, 2.411], [9.358, 2.266, 0.155], [3.036, 1.477, 4.287], [9.332, 1.032, 8.257], [3.62, 2.992, 0.263], [7.257, 0.686, 4.58], [7.455, 0.719, 10.686], [9.636, 3.069, 5.224], [2.293, 1.156, 10.548], [0.793, 8.319, 0.648], [0.089, 9.406, 5.908], [5.142, 3.527, 7.874], [6.885, 4.774, 2.732], [8.119, 2.681, 3.507], [0.764, 6.838, 9.644], [8.383, 5.101, 5.723], [5.035, 10.972, 5.926], [6.264, 8.743, 8.211], [1.473, 0.363, 6.0], [4.861, 9.237, 1.715], [2.831, 1.282, 1.858]], "O": [[3.193, 8.477, 9.279], [6.321, 0.437, 5.607], [2.946, 5.231, 8.965], [5.967, 7.657, 7.454], [5.802, 8.879, 9.49], [4.227, 8.768, 0.602], [1.386, 3.37, 7.899], [8.318, 10.868, 4.652], [4.042, 2.354, 4.265], [10.086, 9.88, 6.649], [7.939, 3.837, 2.849], [7.041, 9.76, 7.687], [0.147, 9.365, 0.061], [3.938, 3.566, 7.22], [9.601, 7.468, 3.452], [8.3, 0.85, 7.343], [1.149, 7.216, 10.942], [1.407, 0.637, 9.686], [7.24, 6.071, 2.577], [7.851, 10.692, 0.396], [2.53, 0.919, 3.103], [4.303, 10.357, 4.962], [9.711, 6.24, 1.017], [4.447, 6.324, 5.557], [5.447, 4.449, 8.855], [1.214, 10.09, 5.593], [3.077, 2.264, 10.278], [10.842, 2.973, 5.832], [1.051, 8.337, 1.997], [6.033, 2.535, 7.624], [3.637, 2.442, 1.576], [2.911, 7.894, 7.001], [4.188, 9.218, 2.901], [2.395, 1.17, 5.447], [2.264, 7.366, 4.499], [2.338, 0.606, 0.79], [9.495, 5.929, 5.63], [0.038, 5.704, 9.56], [8.036, 8.521, 1.299], [0.751, 0.87, 7.03], [7.126, 1.738, 3.736], [5.615, 4.356, 2.812], [4.76, 0.084, 7.238], [6.481, 0.651, 9.705], [10.281, 1.278, 0.477], [4.773, 6.593, 10.307], [4.165, 4.203, 0.106], [9.385, 2.438, 4.047], [6.079, 9.833, 1.662], [9.616, 0.019, 9.124], [8.184, 8.256, 5.692], [9.727, 3.556, 0.11], [2.727, 4.554, 3.038], [10.914, 8.138, 5.346], [1.21, 4.453, 1.162], [2.159, 5.419, 6.422], [7.14, 5.635, 5.674], [5.747, 8.532, 4.594], [1.145, 7.539, 8.522], [0.685, 5.719, 3.074], [8.574, 3.762, 5.79], [10.044, 2.208, 8.273], [8.071, 1.939, 10.829]], "Si": [[0.278, 2.407, 7.272], [9.414, 7.431, 5.06], [4.34, 5.144, 9.811], [4.499, 8.18, 10.169], [2.907, 6.744, 5.84], [2.586, 4.392, 7.597]], "Ti": [[0.752, 7.414, 3.499], [6.052, 7.105, 5.724], [6.381, 0.804, 7.917], [8.331, 10.066, 6.311], [10.718, 5.048, 0.241], [10.883, 11.009, 10.432]]}}, "run_times": ["melt and quench on the learned potential PET-MAD-S 1.6 (with VASP's single points, to correct its pressure), 6 runs (101 to 104 atoms): 3,591 to 6,326 s each on 4 vCPUs (AMD EPYC, Intel Xeon).", "r²SCAN+rVV10 relaxation in VASP, 6 runs (101 to 104 atoms): 504 to 2,031 s each on 16 vCPUs (AMD EPYC, Intel Xeon).", "r²SCAN response to a field in VASP, 4 runs (101 to 104 atoms): 1,007 to 2,326 s each on 16 vCPUs (AMD EPYC, Intel Xeon).", "r²SCAN response to a field in VASP (again, by damped steps, as the Born charges had missed their sum rule), 2 runs (101 atoms): 1,966 to 2,981 s each on 16 vCPUs (AMD EPYC).", "r²SCAN+rVV10 force constants in VASP, 3 runs (101 to 104 atoms): 854 to 1,321 s each on 16 vCPUs (AMD EPYC).", "r²SCAN+rVV10 elastic constants in VASP, 5 runs (101 to 104 atoms): 818 to 1,659 s each on 16 vCPUs (AMD EPYC, Intel Xeon).", "HSE06 levels in VASP, 4 runs (101 to 104 atoms): 92 to 183 s each on 16 vCPUs (AMD EPYC, Intel Xeon).", "r²SCAN optical spectrum in VASP, 4 runs (101 to 104 atoms): 541 to 846 s each on 16 vCPUs (AMD EPYC, Intel Xeon).", "r²SCAN+rVV10 elastic constants in VASP, with no result: 1,307 s on 16 vCPUs (AMD EPYC).", "r²SCAN response to a field in VASP (again, by damped steps, as the Born charges had missed their sum rule), with no result: 2,835 s on 16 vCPUs (AMD EPYC)."]}